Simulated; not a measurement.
{"formula": "Hf3Pd4In", "space_group": "P4/mmm", "property": "orbital make-up of the electronic states", "method": {"name": "r²SCAN, with Löwdin's projections of the states", "program": "our DFT code", "known_error": "In our tests on 61 crystals, our DFT code and VASP agreed within 0.05 eV on a centre and 1 point on a share nine times in ten, but another choice of orbitals often changes a share by 10 to 60% of itself, and typically moves a centre by 0.1 eV, or by 0.3 for an early metal's d and 0.7 for a metal's p."}, "notes": ["Our DFT code projects the states on free atoms' orbitals, made orthogonal by Löwdin's method, and our own script averages over energy, so counts and shares are approximate.", "A shell's centre is the mean energy of the middle 80% of its filled states, over all its element's atoms, and its marks are the means around their 10% and 90% points. Its count includes its share of the bonds, so a formally empty shell has one too.", "Energies are from the Fermi level, and states are counted down to −12 eV, or −17 for Hf 5d, In 5s and In 5p. A shell may have gaps between its marks, so its centre is a mean and needn't be a level. Weight in a distant band can pull a mark far out, and the centre too.", "Densities of states are of both spins, and are converged to about 5%, except beside narrow peaks and in dips. Those at the Fermi level are averaged over about 0.1 eV, so beside a steep edge they take in its tail.", "The rest of the states lies in shells that aren't named, such as most elements' outer s, or in no orbital, as between the atoms. Most metals' empty p shells aren't projected on, so their neighbours' counts and shares take in part of that weight.", "These states are calculated without spin–orbit coupling, which would split Hf 5d and In 5p."], "values": {"filled_shells": {"Hf 5d": {"electrons_per_atom": 2.8, "centre_eV": -2.92, "lower_mark_eV": -5.4, "upper_mark_eV": -0.3}, "Pd 4d": {"electrons_per_atom": 9.2, "centre_eV": -3.93, "lower_mark_eV": -5.1, "upper_mark_eV": -2.4}, "In 5s": {"electrons_per_atom": 1.1, "centre_eV": -6.46, "lower_mark_eV": -8.2, "upper_mark_eV": -1.9}, "In 5p": {"electrons_per_atom": 2.5, "centre_eV": -3.22, "lower_mark_eV": -5.9, "upper_mark_eV": -0.5}}, "states_at_the_fermi_level_per_eV_per_atom": 0.7, "mean_states_per_eV_per_atom_in_ranges_from_the_fermi_level": {"−1.5 to 0 eV": 0.56, "−0.3 to 0 eV": 0.68, "0 to 0.3 eV": 0.75, "0 to 1.5 eV": 0.77}, "shares_at_the_fermi_level_percent": {"Hf 5d": 59, "Pd 4d": 20, "In 5p": 7, "In 5s": 1, "the rest": 15}, "states_at_the_fermi_level_per_eV_per_atom_of_its_element": {"Hf 5d": 1.1, "Pd 4d": 0.28, "In 5s": 0.037, "In 5p": 0.37}}, "structure": {"cell": {"a": 4.708, "c": 6.508}, "sites": [["Hf", "1a", 0, 0, 0], ["Hf", "1b", 0, 0, 0.5], ["Hf", "1c", 0.5, 0.5, 0], ["Pd", "4i", 0, 0.5, 0.2368], ["In", "1d", 0.5, 0.5, 0.5]], "relaxed_in": "r²SCAN", "starting_structure": "a calculated one from the Alexandria database"}, "ground_state": {"method": "r²SCAN", "program": "our DFT code", "energy_above_hull_meV_per_atom": 103, "magnetic_order": "none"}, "notes_on_the_results": {"notes": ["Within 1.5 eV of the Fermi level the density of states, per eV and atom and averaged over about 0.1 eV, is highest (0.96) at +0.80 eV. It stays above half of that from −1.28 to +1.48 eV. Within 1.5 eV of the Fermi level it is lowest (0.45) at the upper end of that range."]}, "run_times": {"this_property": ["Our DFT code, r²SCAN single point with density of states (8 atoms, 384 k-points, 1,960-point k-mesh for the density of states): 12 s on 16 vCPUs (AMD EPYC)."]}}